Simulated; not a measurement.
{"formula": "LaYAg2", "space_group": "P4/mmm", "property": "electric field gradients and quadrupole couplings", "method": {"name": "r²SCAN", "program": "dft", "known_error": "In our tests on 74 crystals, 83 quadrupole couplings of various elements lay typically 10% from the measured ones, and within 25% four times in five, though small ones can be far off."}, "notes": ["The gradients are for atoms at rest. Vzz is the tensor's principal value of largest size. A coupling is the size of eQVzz/h, for the isotope's tabulated quadrupole moment Q (Stone, IAEA, INDC(NDS)-0833, 2021)."], "caution": "Some of these results are doubtful; see the notes after them.", "structure": {"cell": {"a": 5.282, "c": 3.694}, "sites": [["La", "1a", 0, 0, 0], ["Y", "1c", 0.5, 0.5, 0], ["Ag", "2e", 0, 0.5, 0.5]], "relaxed_in": "r²SCAN", "starting_structure": "a calculated one from the Alexandria database"}, "values": {"sites": {"La": {"Vzz_1e21_V_per_m2": 5.87, "asymmetry": 0.0, "Vzz_axis": "along c", "isotope": "139La", "quadrupole_coupling_size_MHz": 29.2, "highest_NQR_line_MHz": 6.26}, "Y": {"Vzz_1e21_V_per_m2": -2.15, "asymmetry": 0.0}, "Ag": {"Vzz_1e21_V_per_m2": 4.95, "asymmetry": 0.99}}}, "ground_state": {"method": "r²SCAN", "program": "dft", "energy_above_hull_meV_per_atom": 22, "magnetic_order": "none"}, "notes_on_the_results": {"notes": ["At Y and Ag, a coarser mesh of k-points may change the gradient by up to a quarter, or by 0.04 × 10²¹ V/m² where it is small.", "Where the asymmetry is near 1, Vzz's sign and axis say little.", "The remaining notes are on the crystal's structure and ground state.", "Another structure of this formula, one from Alexandria in space group P4/mmm too but with its atoms arranged differently, lies 15 meV per atom below the crystal."]}, "run_times": {"this_property": ["r²SCAN single point with electric field gradients (4 atoms, 9,450 k-points): 19 s on 16 vCPUs (Intel Xeon).", "r²SCAN single point with electric field gradients (4 atoms, 3,630 k-points): 25 s on 4 vCPUs (Intel Xeon).", "Together these used 6.7 vCPU-minutes."]}}